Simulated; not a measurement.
{"formula": "Er2Mn2O7", "space_group": "Fd-3m", "property": "orbital make-up of the electronic states", "method": {"name": "r²SCAN+U (U = 1.7 eV on Mn), with Löwdin's projections of the states", "program": "our DFT code", "known_error": "In our tests on eleven compounds of Cr to Ni, VASP's U, which acts on other orbitals than our DFT code's, gave the d states 1 to 9 points more of the valence edge, in one made the lowest empty state another band's, and moved the d states' centre up by up to 0.4 eV and the anion's p down by up to 0.6 in the five where those were compared, while another choice of orbitals often changes a share by 10 to 60% of itself."}, "notes": ["Our DFT code projects the states on free atoms' orbitals, made orthogonal by Löwdin's method, and our own script averages over energy, so counts and shares are approximate.", "A shell's centre is the mean energy of the middle 80% of its filled states, over all its element's atoms, and its marks are the means around their 10% and 90% points. Its count includes its share of the bonds, so a formally empty shell has one too.", "What a shell has below the lowest energy that is counted, as in the 2s bands of N, O and F, is left out, so its count can be short.", "Energies are from the valence-band top, and states are counted down to −12 eV. A shell may have gaps between its marks, so its centre is a mean and needn't be a level. Weight in a distant band can pull a mark far out, and the centre too.", "The U lowers the filled states of the shell that it acts on and raises the empty ones, so these figures depend on its size.", "The shares of the highest filled and the lowest empty state are means over any states that are degenerate with them. Those within 0.3 eV can differ, since a flatter band nearby can outweigh that state.", "The rest of the states lies in shells that aren't named, such as most elements' outer s, or in no orbital, as between the atoms. Most metals' empty p shells aren't projected on, so their neighbours' counts and shares take in part of that weight.", "The d shell of Er is wide enough to take in part of the neighbours' states, so its weight in the filled states can be too high.", "The remaining notes are on the crystal's structure and ground state.", "Er is calculated as trivalent, with its 4f electrons held in the core, so their moment and levels are left out. Its PAW file is pslibrary's, regenerated with an added f projector that was set by agreement with VASP.", "In our tests on oxides, the gap in r²SCAN with a U missed measured ones by 0.5 eV on average, and was about as often too wide as too narrow.", "r²SCAN+U can choose the wrong magnetic order, or give one to a crystal that really has none."], "values": {"filled_shells": {"Er 5d": {"electrons_per_atom": 1.1, "centre_eV": -2.99, "lower_mark_eV": -4.7, "upper_mark_eV": -1.0}, "Mn 3d": {"electrons_per_atom": 4.7, "centre_eV": -3.62, "lower_mark_eV": -5.4, "upper_mark_eV": -1.1}, "O 2p": {"electrons_per_atom": 4.9, "centre_eV": -2.4, "lower_mark_eV": -4.8, "upper_mark_eV": -0.5}}, "shares_within_0.3_eV_of_the_valence_band_top_percent": {"O 2p": 91, "Mn 3d": 6, "Er 5d": 2, "the rest": 2}, "shares_within_0.3_eV_of_the_conduction_band_bottom_percent": {"Mn 3d": 57, "O 2p": 28, "Er 5d": 6, "the rest": 9}, "shares_of_the_highest_filled_state_percent": {"O 2p": 97, "Er 5d": 2, "the rest": 1}, "shares_of_the_lowest_empty_state_percent": {"Mn 3d": 60, "O 2p": 22, "Er 5d": 9, "the rest": 10}, "other_spins_edge_below_the_valence_band_top_eV": 0.01, "other_spins_edge_above_the_conduction_band_bottom_eV": 1.26, "top_and_bottom_have_opposite_spins": true}, "structure": {"origin_choice": 2, "cell": {"a": 9.847}, "sites": [["Er", "16c", 0, 0, 0], ["Mn", "16d", 0.5, 0.5, 0.5], ["O", "8a", 0.125, 0.125, 0.125], ["O", "48f", 0.4202, 0.125, 0.125]], "relaxed_in": "r²SCAN+U (U = 1.7 eV on Mn)", "starting_structure": "a measured one from the Crystallography Open Database"}, "ground_state": {"method": "r²SCAN+U", "program": "our DFT code", "energy_above_hull_meV_per_atom": 0, "magnetic_order_without_4f_moments": "ferromagnetic"}, "run_times": {"this_property": ["Our DFT code, r²SCAN+U single point with density of states (22 atoms, 5×5×5 k-mesh, 10×10×10 k-mesh for the density of states, spin-polarised): 36 s on 16 vCPUs (AMD EPYC)."]}}